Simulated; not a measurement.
{"material": "amorphous SiO₂/largely crystalline HfO₂ with an oxide layer of 75% Tc and 25% Na", "family": "dipole layers between amorphous silica and largely crystalline hafnia", "design": {"dopant": "Na", "codopant": "Tc", "share": 75}, "added_cations_1e14_per_cm2": {"Na": 1.81, "Tc": 5.44}, "method": "Learned potentials made this structure. NEP89 quenched the two films, and PET-MAD relaxed them, and then, with every mass set to 25 u, melted the middle of the stack at 5000 K, held it at 3200 K for 4.5 ps, cooled it to 1400 K in 9 ps and then to 100 K, and relaxed it. r²SCAN at 500 eV (PAW, Γ point, dipole correction) then relaxed it for up to 12 steps, towards 0.12 eV/Å. Atoms tagged 0 stayed where the potentials put them, and those tagged 2 moved as one body. The undoped stacks' and crystalline oxides' values were calculated beforehand in the DFT code, with the same PAW files. A threshold shift is the vacuum step of a blank, which is the same stack with a layer of HfO₂, less this stack's. In trials with Tc alone, no chain of bonds joined the silica to the hafnia in 8 of 11 cells. The shift of such a cell is that of two separate faces with the oxide between them, and not of a bonded gate stack.", "check_against_measurements": "This method missed its check: for six elements, differences between mean shifts were 0.32 V off, where 0.25 was allowed and predicting no change gives 0.44. That supports a large change's direction, and not its size. The other quantities are unchecked. No measured shift was compared for Na. No measured shift was compared for Tc.", "limits": "There is no silicon channel, gate metal or fixed charge, and the layer was put at the interface by hand. The potentials have no explicit long-range electrostatics. PET-MAD's energies favour large dipoles more than r²SCAN's do, so it probably exaggerates differences between layers. The slab's free faces can set its gap. The melt's height is fixed by an assumed volume for each oxide, which the added thickness mostly repeats.", "note": "This is one small glass. Its step scatters from glass to glass by 0.6 to 1.2 V, depending on the layer, so only the mean of many is a prediction. A state's shares are as the DFT code divides it among the atoms, and another division would give other shares.", "zero_of_the_shifts": "The blank only adds HfO₂ to HfO₂, which should shift nothing, yet its vacuum step lies 0.26 ± 0.05 V from that of the stack with no layer, for an unknown cause. So the zero of these shifts is unsure by about that much, and those from the blank were mostly more negative than the measured ones.", "left_out_of_the_mean_because": "the gap was under 0.2 eV", "r2SCAN": {"vacuum_step_hafnia_less_silica_eV": -0.337, "slab_gap_eV": 0.044, "highest_filled_state_shares": {"O": 0.92, "Si": 0.0, "Hf": 0.04, "Tc": 0.02, "Na": 0.02}, "lowest_empty_state_shares": {"O": 0.42, "Si": 0.0, "Hf": 0.04, "Tc": 0.54, "Na": 0.0}, "threshold_shift_V": -1.256, "largest_force_left_eV_per_angstrom": 0.248, "dopants": {"Na": {"effective_coordination_number": 4.59, "oxygen_bond_angstrom": 2.357, "share_of_its_oxygens_on_Si": 0.0, "share_of_its_oxygens_on_Hf": 0.5}, "Tc": {"effective_coordination_number": 4.18, "oxygen_bond_angstrom": 1.759, "share_of_its_oxygens_on_Si": 0.08, "share_of_its_oxygens_on_Hf": 0.5}}, "Si_O_Si_bridges": 47, "oxygens_on_one_Si": 2, "O_O_bonds": 1}, "structure_from_the_learned_potentials": {"cell_angstrom": [10.5, 10.5, 31.0], "elements": "O O O Si O O Si O O Si Si Si O O Si Si O Si O Si O Si Si Si O O Si O Si O O O Si Si O O Si O O Si O O Si O O O O O O O O O O Si O Si Si O O Si O O O O O O O O Si O O O O O O O Hf Hf Hf Hf Hf Hf O Hf O Hf O O O O Hf O Hf O O O Hf O O Hf O O O O O O Hf Hf O O O O Hf Hf O O O O O O O O O O Hf O O O O O Hf Hf Hf Hf O Hf O Hf O O O O O Hf O O O Tc O O Na O O O Tc O O O Na Tc Tc O O O O O O Tc Tc O O O O O", "tags": "100100001000001110111101111100100010100001000010111100110001100001110101211222212111111212221122221122111111212121212111212221212211222212121221111111111111111111111111111111", "positions_angstrom": [[1.111, 10.258, 12.559], [1.394, 6.51, 7.291], [8.62, 4.161, 5.033], [10.419, 6.624, 11.005], [8.257, 10.079, 8.573], [5.277, 7.773, 5.505], [3.845, 8.242, 6.073], [9.301, 0.424, 6.472], [5.008, 8.325, 10.065], [4.896, 7.31, 8.784], [1.675, 0.043, 8.659], [8.517, 4.153, 8.161], [9.757, 8.275, 7.205], [2.667, 0.768, 7.622], [8.466, 10.382, 10.122], [7.096, 2.435, 10.919], [5.764, 2.056, 11.783], [6.628, 7.547, 6.359], [4.4, 5.892, 9.442], [2.525, 0.055, 11.753], [4.055, 2.117, 9.772], [7.33, 9.379, 12.53], [4.367, 3.67, 6.076], [4.706, 8.249, 11.68], [9.915, 9.856, 10.604], [8.889, 6.285, 11.505], [7.816, 5.189, 10.988], [0.436, 7.848, 11.929], [2.022, 5.938, 5.908], [6.277, 7.185, 7.926], [7.323, 9.584, 10.934], [3.202, 4.806, 5.942], [3.911, 0.792, 6.611], [8.727, 9.536, 7.122], [6.511, 2.71, 9.408], [3.847, 7.892, 7.677], [10.343, 9.336, 12.085], [3.892, 2.138, 5.653], [4.679, 3.568, 7.665], [0.535, 7.675, 8.011], [0.061, 2.708, 6.202], [6.301, 5.684, 11.177], [7.195, 4.681, 5.704], [7.486, 8.92, 6.291], [1.434, 8.998, 8.255], [0.747, 5.16, 5.191], [8.931, 9.198, 12.942], [3.81, 9.864, 5.83], [0.068, 7.007, 9.448], [8.279, 1.369, 10.719], [6.913, 0.154, 13.481], [3.159, 1.524, 12.129], [7.202, 4.192, 7.242], [10.064, 4.243, 5.853], [5.594, 10.099, 18.25], [4.685, 5.535, 11.016], [5.148, 2.332, 8.594], [7.341, 6.294, 5.642], [0.371, 0.977, 8.458], [4.233, 2.46, 11.346], [2.203, 0.044, 10.175], [2.702, 7.331, 5.319], [9.688, 4.899, 7.304], [8.979, 2.593, 8.278], [5.714, 4.137, 5.226], [1.827, 3.667, 13.68], [4.102, 4.095, 11.498], [8.277, 5.004, 9.466], [9.943, 1.676, 7.326], [4.085, 6.752, 11.919], [5.21, 1.019, 7.607], [3.643, 9.41, 12.088], [9.971, 0.871, 25.967], [1.474, 1.533, 20.358], [6.367, 1.86, 21.843], [1.222, 3.265, 23.951], [2.975, 4.682, 24.432], [1.222, 2.019, 25.539], [8.228, 7.264, 25.542], [9.988, 5.658, 20.579], [6.474, 4.683, 24.431], [8.228, 2.796, 21.85], [1.231, 6.832, 20.301], [8.183, 8.335, 21.738], [10.002, 9.669, 22.263], [8.519, 7.808, 18.609], [6.479, 7.047, 22.116], [8.233, 8.513, 23.959], [1.178, 4.323, 20.249], [1.224, 5.792, 24.152], [9.975, 9.928, 24.445], [1.226, 8.514, 23.958], [1.207, 3.055, 21.854], [9.926, 7.118, 22.033], [9.978, 8.56, 25.921], [2.973, 8.562, 25.915], [8.223, 2.017, 25.537], [2.972, 3.314, 25.907], [10.046, 4.392, 22.296], [6.502, 5.48, 20.677], [9.972, 3.313, 25.912], [4.723, 0.544, 24.148], [10.053, 1.858, 21.961], [9.123, 8.988, 16.972], [2.19, 5.168, 17.465], [3.079, 7.129, 21.935], [4.822, 8.209, 21.894], [2.901, 5.578, 20.505], [4.725, 5.796, 24.144], [4.383, 1.475, 20.306], [6.471, 3.313, 25.903], [2.895, 4.378, 22.26], [2.972, 9.93, 24.441], [6.319, 0.407, 20.334], [2.978, 6.119, 25.96], [6.466, 4.313, 22.326], [8.226, 0.54, 24.152], [9.513, 8.948, 19.899], [6.057, 8.357, 12.63], [2.951, 1.81, 22.252], [2.973, 0.874, 25.963], [4.974, 7.033, 20.024], [1.221, 0.542, 24.154], [4.721, 3.27, 23.948], [6.473, 9.931, 24.44], [6.46, 9.697, 22.247], [6.475, 6.12, 25.959], [6.523, 7.556, 17.829], [8.229, 3.264, 23.95], [8.226, 5.793, 24.148], [10.198, 0.328, 20.533], [4.673, 2.988, 21.871], [4.722, 2.02, 25.533], [4.726, 7.266, 25.538], [9.974, 6.118, 25.964], [9.975, 4.68, 24.436], [8.128, 6.726, 20.339], [1.225, 7.265, 25.543], [6.556, 4.969, 18.544], [6.476, 8.562, 25.912], [2.997, 9.677, 22.351], [4.724, 8.518, 23.956], [6.471, 0.873, 25.961], [1.21, 8.196, 21.818], [6.161, 8.948, 15.587], [9.77, 6.296, 18.508], [0.847, 5.376, 11.538], [5.226, 8.439, 18.632], [4.695, 4.425, 20.463], [7.832, 3.698, 11.625], [1.506, 7.303, 17.912], [1.558, 9.635, 20.365], [1.333, 9.497, 17.026], [8.605, 3.36, 17.448], [1.118, 5.16, 13.392], [4.846, 0.84, 15.391], [6.485, 2.104, 18.864], [3.808, 8.127, 17.798], [0.198, 4.195, 17.639], [6.33, 0.081, 15.236], [6.942, 3.421, 17.815], [10.14, 5.215, 14.203], [8.268, 1.0, 20.487], [6.083, 3.33, 16.381], [8.265, 4.189, 20.428], [7.031, 8.964, 19.937], [10.191, 0.793, 18.353], [10.336, 10.286, 16.936], [2.946, 0.415, 20.886], [10.301, 0.704, 15.537], [2.095, 6.35, 14.054], [4.432, 9.503, 20.338], [3.021, 5.568, 18.466], [7.476, 0.771, 16.283]]}, "structure_after_r2SCAN": {"cell_angstrom": [10.5, 10.5, 31.0], "elements": "O O O Si O O Si O O Si Si Si O O Si Si O Si O Si O Si Si Si O O Si O Si O O O Si Si O O Si O O Si O O Si O O O O O O O O O O Si O Si Si O O Si O O O O O O O O Si O O O O O O O Hf Hf Hf Hf Hf Hf O Hf O Hf O O O O Hf O Hf O O O Hf O O Hf O O O O O O Hf Hf O O O O Hf Hf O O O O O O O O O O Hf O O O O O Hf Hf Hf Hf O Hf O Hf O O O O O Hf O O O Tc O O Na O O O Tc O O O Na Tc Tc O O O O O O Tc Tc O O O O O", "tags": "100100001000001110111101111100100010100001000010111100110001100001110101211222212111111212221122221122111111212121212111212221212211222212121221111111111111111111111111111111", "positions_angstrom": [[1.12, 10.221, 12.546], [1.394, 6.51, 7.291], [8.62, 4.161, 5.033], [10.412, 6.597, 10.994], [8.257, 10.079, 8.573], [5.277, 7.773, 5.505], [3.845, 8.242, 6.073], [9.301, 0.424, 6.472], [5.01, 8.322, 10.06], [4.896, 7.31, 8.784], [1.675, 0.043, 8.659], [8.517, 4.153, 8.161], [9.757, 8.275, 7.205], [2.667, 0.768, 7.622], [8.468, 10.362, 10.13], [7.101, 2.421, 10.909], [5.767, 2.03, 11.76], [6.628, 7.547, 6.359], [4.399, 5.888, 9.426], [2.53, 0.033, 11.748], [4.054, 2.111, 9.759], [7.339, 9.338, 12.534], [4.367, 3.67, 6.076], [4.711, 8.226, 11.678], [9.914, 9.818, 10.599], [8.873, 6.291, 11.493], [7.811, 5.181, 10.988], [0.454, 7.805, 11.922], [2.022, 5.938, 5.908], [6.277, 7.185, 7.926], [7.319, 9.578, 10.939], [3.202, 4.806, 5.942], [3.911, 0.792, 6.611], [8.727, 9.536, 7.122], [6.514, 2.71, 9.399], [3.847, 7.892, 7.677], [10.355, 9.295, 12.079], [3.892, 2.138, 5.653], [4.679, 3.568, 7.665], [0.535, 7.675, 8.011], [0.061, 2.708, 6.202], [6.295, 5.664, 11.152], [7.195, 4.681, 5.704], [7.486, 8.92, 6.291], [1.434, 8.998, 8.255], [0.747, 5.16, 5.191], [8.939, 9.15, 12.924], [3.81, 9.864, 5.83], [0.058, 7.005, 9.438], [8.283, 1.356, 10.708], [6.912, 0.09, 13.498], [3.162, 1.501, 12.096], [7.202, 4.192, 7.242], [10.064, 4.243, 5.853], [4.83, 10.209, 18.215], [4.68, 5.519, 11.002], [5.148, 2.332, 8.594], [7.341, 6.294, 5.642], [0.371, 0.977, 8.458], [4.235, 2.444, 11.336], [2.204, 0.022, 10.169], [2.702, 7.331, 5.319], [9.688, 4.899, 7.304], [8.979, 2.593, 8.278], [5.714, 4.137, 5.226], [1.538, 3.295, 13.445], [4.099, 4.078, 11.479], [8.283, 4.994, 9.468], [9.943, 1.676, 7.326], [4.079, 6.736, 11.895], [5.21, 1.019, 7.607], [3.662, 9.4, 12.077], [9.178, 0.848, 25.868], [0.701, 1.508, 20.242], [5.59, 1.878, 21.755], [0.429, 3.241, 23.852], [2.181, 4.658, 24.333], [0.428, 1.995, 25.44], [7.434, 7.24, 25.443], [9.184, 5.661, 20.498], [5.681, 4.659, 24.332], [7.448, 2.801, 21.751], [0.408, 6.819, 20.235], [7.393, 8.335, 21.644], [9.19, 9.665, 22.164], [7.745, 7.813, 18.509], [5.682, 7.051, 22.019], [7.44, 8.489, 23.86], [0.356, 4.3, 20.127], [0.43, 5.768, 24.052], [9.181, 9.904, 24.346], [0.432, 8.49, 23.859], [0.428, 3.046, 21.747], [9.119, 7.119, 21.948], [9.184, 8.536, 25.822], [2.18, 8.538, 25.816], [7.43, 1.993, 25.438], [2.178, 3.291, 25.808], [9.246, 4.377, 22.195], [5.716, 5.503, 20.589], [9.179, 3.289, 25.813], [3.929, 0.52, 24.049], [9.276, 1.852, 21.867], [8.404, 9.004, 16.843], [1.508, 5.452, 17.152], [2.321, 7.11, 21.765], [4.018, 8.217, 21.775], [2.078, 5.547, 20.336], [3.932, 5.772, 24.044], [3.626, 1.477, 20.246], [5.678, 3.29, 25.804], [2.094, 4.366, 22.149], [2.178, 9.906, 24.342], [5.552, 0.433, 20.235], [2.185, 6.096, 25.861], [5.682, 4.318, 22.231], [7.432, 0.516, 24.053], [8.733, 8.959, 19.789], [6.07, 8.308, 12.61], [2.161, 1.817, 22.179], [2.18, 0.85, 25.864], [4.277, 7.121, 19.866], [0.428, 0.518, 24.055], [3.927, 3.246, 23.849], [5.679, 9.907, 24.341], [5.677, 9.703, 22.142], [5.682, 6.096, 25.86], [5.812, 7.67, 17.618], [7.436, 3.241, 23.851], [7.432, 5.769, 24.049], [9.413, 0.325, 20.444], [3.883, 3.005, 21.765], [3.928, 1.996, 25.434], [3.933, 7.242, 25.439], [9.18, 6.094, 25.865], [9.181, 4.656, 24.337], [7.344, 6.744, 20.233], [0.432, 7.241, 25.444], [5.834, 5.072, 18.441], [5.683, 8.538, 25.813], [2.207, 9.646, 22.265], [3.931, 8.494, 23.857], [5.677, 0.849, 25.862], [0.434, 8.183, 21.718], [5.137, 9.267, 15.313], [9.002, 6.327, 18.411], [0.803, 5.301, 11.463], [4.531, 8.5, 18.522], [3.918, 4.47, 20.365], [7.836, 3.686, 11.613], [0.79, 7.454, 17.923], [0.746, 9.636, 20.278], [0.615, 9.573, 16.862], [7.967, 3.434, 17.498], [1.105, 4.906, 13.294], [4.557, 1.346, 14.656], [5.726, 2.229, 18.787], [3.087, 8.186, 17.716], [-0.417, 4.375, 17.545], [5.8, 0.27, 14.974], [6.285, 3.518, 17.767], [10.181, 5.176, 14.148], [7.489, 1.041, 20.366], [5.535, 3.431, 16.273], [7.452, 4.199, 20.329], [6.267, 8.991, 19.834], [9.421, 0.79, 18.242], [9.596, 10.314, 16.817], [2.17, 0.42, 20.814], [9.492, 0.743, 15.426], [2.306, 5.868, 13.942], [3.626, 9.537, 20.241], [2.139, 5.643, 18.377], [6.714, 0.816, 16.287]]}, "run_times": ["melt and quench of 2 cells with the learned potential PET-MAD, 64 runs (174 atoms): 2,402 to 5,936 s each on 4 vCPUs (AMD EPYC, Intel Xeon).", "r²SCAN relaxation, 128 runs (174 atoms): 200 to 1,229 s each on 16 vCPUs (AMD EPYC, Intel Xeon).", "HSE06 single point, 3 runs (174 atoms): 1,116 to 1,695 s each on 16 vCPUs (Intel Xeon)."]}